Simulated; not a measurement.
{"formula": "La2(SeO3)3", "space_group": "Pnma", "property": "elastic stiffness", "method": {"name": "r²SCAN, from the stresses under strains of about 1% with the atoms relaxed, at 0 K", "program": "dft", "known_error": "In our tests of r²SCAN on semiconductors and insulators without moments, the bulk modulus was typically 6% from the measured one (167 crystals), and the shear modulus 4%, mostly too high (57)."}, "notes": ["The constants are the independent ones, in Voigt's notation, with x along a and y in the plane of a and b.", "The first three moduli are a polycrystal's, as Hill's means of Reuss's and Voigt's bounds, and they give the sound speeds and the Debye temperature. The hydrostatic bulk modulus is a single crystal's, in the limit of zero pressure. The minimum conductivity is Cahill's estimate of what vibrations alone would carry in the same solid fully disordered, at high temperature, and isn't the crystal's.", "An elastically stable crystal can still have unstable vibrations.", "The remaining notes are on the crystal's structure and ground state.", "The gap in r²SCAN is typically 20 to 30% too narrow, by our tests."], "caution": "The crystal's structure or ground state is in some doubt; see the notes after the results.", "structure": {"cell": {"a": 8.476, "b": 14.327, "c": 7.1}, "sites": [["La", "8d", 0.1987, 0.0639, 0.1813], ["Se", "4c", 0.4572, 0.25, 0.408], ["Se", "8d", 0.0478, 0.1245, 0.68], ["O", "4c", 0.1565, 0.25, 0.0682], ["O", "8d", 0.0572, 0.6557, 0.7618], ["O", "8d", 0.0745, 0.0403, 0.8508], ["O", "8d", 0.1149, 0.575, 0.413], ["O", "8d", 0.2004, 0.0974, 0.534]], "relaxed_in": "r²SCAN", "starting_structure": "a measured one from the Crystallography Open Database"}, "values": {"bulk_modulus_GPa": 61.8, "shear_modulus_GPa": 26.5, "young_modulus_GPa": 69.6, "poisson_ratio": 0.31, "elastically_stable": true, "elastic_constants_GPa": {"C11": 111, "C12": 42.0, "C13": 42.5, "C22": 92.1, "C23": 29.8, "C33": 130, "C44": 13.3, "C55": 35.8, "C66": 21.8}, "density_g_per_cm3": 5.07, "hydrostatic_bulk_modulus_GPa": 61.1, "bulk_modulus_bounds_GPa": [61.1, 62.4], "shear_modulus_bounds_GPa": [24.3, 28.8], "universal_anisotropy_index": 0.95, "bulk_over_shear_modulus": 2.33, "young_moduli_along_x_y_z_GPa": [84.8, 74.5, 111], "linear_compressibilities_along_x_y_z_per_TPa": [4.5, 7.34, 4.54], "longitudinal_sound_speed_km_per_s": 4.37, "transverse_sound_speed_km_per_s": 2.29, "mean_sound_speed_km_per_s": 2.56, "debye_temperature_K": 306, "minimum_lattice_thermal_conductivity_W_per_m_K": 0.8}, "ground_state": {"method": "r²SCAN", "program": "dft", "energy_above_hull_meV_per_atom": 0, "magnetic_order": "none"}, "notes_on_the_results": {"notes": ["The remaining notes are on the crystal's structure and ground state.", "Learned potentials relaxed some other structures of this formula and put them higher, and DFT didn't calculate them, so one may still be lower."]}, "run_times": {"this_property": ["r²SCAN relaxation in a fixed cell for the elastic constants, 7 runs (56 atoms, 24 k-points): from 28 s (2 steps) to 1.8 min (6 steps) on 16 vCPUs, summing to 6.6 min."]}}